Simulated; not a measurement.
{"formula": "TiNb4Mo", "space_group": "P-3m1", "property": "relaxed structure and formation energy", "method": {"name": "r²SCAN", "program": "dft", "known_error": "On alloys and other crystals with few anions or none in our tests, it missed measured formation enthalpies by 0.05 eV per atom and volumes by 1.5% on average. Its competing phases and elements may have used any of our builds. Put on one zero, their energies agreed within 0.13 meV per atom in nine of ten, but about one magnetic run in fifty ended in another state."}, "notes": ["A learned potential took the relaxation's first steps, and DFT finished it. No distortion of lower symmetry was looked for, except any that an order of spins or orbitals brings, so the crystal may be unstable against one.", "The hull is built from a list of measured and predicted phases of these elements, in the same method. Most of those were relaxed by a learned potential and then loosely by DFT, which in a few left the potential's cell as it was.", "In our tests the cohesive energies of 22 transition metals missed by 0.4 eV per atom on average, and a compound carries its elements' errors in proportion.", "The states at the Fermi level are averaged over about 0.1 eV.", "A label such as Nb1 counts that element's sites, in the structure's order.", "The formation energy is relative to ω-Ti (lower in r²SCAN than its usual form), bcc Nb and bcc Mo.", "Our list of phases has no other structure of this formula, so none was compared."], "structure": {"cell": {"a": 4.678, "c": 5.481}, "sites": [["Ti", "1a", 0, 0, 0], ["Nb", "2d", "1/3", "2/3", 0.1655], ["Nb", "2d", "1/3", "2/3", 0.6684], ["Mo", "1b", 0, 0, 0.5]], "relaxed_in": "r²SCAN", "before_relaxation": {"source": "a calculated one from the Alexandria database", "space_group": "P-3m1", "cell": {"a": 4.683, "c": 5.537}, "sites": [["Ti", "1a", 0, 0, 0], ["Nb", "2d", "1/3", "2/3", 0.1639], ["Nb", "2d", "1/3", "2/3", 0.6666], ["Mo", "1b", 0, 0, 0.5]]}}, "values": {"formation_energy_eV_per_atom": -0.002, "energy_above_hull_meV_per_atom": 48, "cohesive_energy_eV_per_atom": 6.01, "band_gap_eV": 0.0, "states_at_fermi_level_per_eV_per_atom": 1.3, "unenhanced_sommerfeld_coefficient_mJ_per_K2_per_mol_of_atoms": 3.05, "density_g_per_cm3": 8.24, "volume_Å3_per_atom": 17.31, "magnetic_order": "none", "dimensions_of_bonding": 3, "is_polar": false, "nearest_neighbours_Å": {"Nb–Nb": 2.72, "Ti–Mo": 2.74}, "neighbours": {"Ti": "2 Mo at 2.74 Å and 12 Nb (6 at 2.85 and 6 at 3.26 Å)", "Nb1": "8 Nb (5 at 2.72 to 2.85 and 3 at 3.25 Å), 3 Ti at 2.85 Å and 3 Mo at 3.26 Å", "Nb2": "8 Nb (5 at 2.72 to 2.85 and 3 at 3.27 Å), 3 Mo at 2.85 Å and 3 Ti at 3.26 Å", "Mo": "2 Ti at 2.74 Å and 12 Nb (6 at 2.85 and 6 at 3.26 Å)"}, "lowest_mixture_of_other_formulas": [{"formula": "Nb2Mo", "space_group": "I4/mmm", "share_of_atoms": 0.5, "formation_energy_eV_per_atom": -0.1, "structure_is_from": "Alexandria"}, {"formula": "Nb", "share_of_atoms": 0.333}, {"formula": "Ti", "share_of_atoms": 0.167}], "energy_above_that_mixture_meV_per_atom": 48}, "notes_on_the_results": {"notes": ["No lower state came from starting with parallel or opposed spins."]}, "run_times": {"relaxation_and_ground_state": ["The learned potential PET-MAD, first guess at the structure, which DFT may not use (6 atoms): 14 s on 4 vCPUs (AMD EPYC).", "r²SCAN single point, 17 runs: from 7 s (6 atoms, 8×8×8 k-mesh, light settings) to 27 s (12 atoms, 243 k-points, spin-polarised, light settings) on 4 vCPUs, summing to 3.6 min.", "r²SCAN single point, 2 runs (12 atoms, spin-polarised, light settings): 9 s (224 k-points) and 19 s (256 k-points) on 16 vCPUs (AMD EPYC).", "r²SCAN relaxation (6 atoms, 448 k-points, 7 steps): 12 s on 4 vCPUs (AMD EPYC).", "r²SCAN relaxation (6 atoms, 972 k-points, 5 steps): 5 s on 16 vCPUs (AMD EPYC).", "r²SCAN single point with band energies (6 atoms, 525 k-points, bands at 231 k-points): 13 s on 4 vCPUs (AMD EPYC).", "Together these used 26 vCPU-minutes."]}}